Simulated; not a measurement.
{"formula": "C20H24N6NiO4", "space_group": "P-1", "property": "effective masses", "method": {"name": "r²SCAN+rVV10 without spin–orbit coupling or phonons, as the bare bands' conductivity masses, averaged over each edge's carriers at 300 K", "program": "The DFT code and BoltzTraP2 26.3.1"}, "notes": ["A carrier's mass is the harmonic mean over directions.", "The distance to the next band is the least at one k-point, among the states within 0.1 eV of the edge.", "A density-of-states mass gives the effective density of states at 300 K, and can lie under the conductivity mass where a band isn't parabolic.", "Values are capped at 50 mₑ. A heavier mass is only rough, and the interpolation's noise can make it far too light.", "Coordinates of k are in the reciprocal axes of the conventional cell."], "caution": "Some of these results are doubtful; see the notes after them.", "values": {"electron_mass_mₑ": 12, "electron_masses_by_direction_mₑ": {"at 13° from the normal to the ac plane": 5.3, "at 16° from c": 20, "at 18° from the normal to the bc plane": 47}, "electron_density_of_states_mass_mₑ": 11, "effective_density_of_conduction_states_at_300_K_per_cm3": 8.9e+20, "conduction_bottom_at": "zone-boundary point k = (0.5, 0, 0)", "distance_to_the_next_conduction_band_eV": 0.41, "hole_mass_mₑ": 39, "hole_masses_by_direction_mₑ": {"at 12° from the normal to the ab plane": 21, "at 2° from b": 44, "at 8° from the normal to the bc plane": "over 50"}, "hole_density_of_states_mass_mₑ": 18, "effective_density_of_valence_states_at_300_K_per_cm3": 1.9e+21, "valence_top_at": "zone-boundary point k = (0, 0, 0.5)", "distance_to_the_next_valence_band_eV": 0.46}, "structure": {"cell": {"a": 8.015, "b": 8.301, "c": 7.976, "alpha": 112.61, "beta": 92.4, "gamma": 92.28}, "sites": [["N", "2i", 0.0189, 0.7864, 0.0287], ["N", "2i", 0.128, 0.8969, 0.8042], ["N", "2i", 0.2728, 0.6473, 0.6485], ["H", "2i", 0.0676, 0.3233, 0.5612], ["H", "2i", 0.1194, 0.5426, 0.9013], ["H", "2i", 0.1416, 0.0901, 0.7384], ["H", "2i", 0.1667, 0.1384, 0.4195], ["H", "2i", 0.1681, 0.3309, 0.3725], ["H", "2i", 0.2478, 0.478, 0.1071], ["H", "2i", 0.3164, 0.711, 0.5714], ["H", "2i", 0.3101, 0.188, 0.0468], ["H", "2i", 0.3176, 0.7976, 0.2558], ["H", "2i", 0.4132, 0.0929, 0.5615], ["H", "2i", 0.4363, 0.1511, 0.2154], ["H", "2i", 0.5245, 0.1558, 0.0191], ["Ni", "1a", 0, 0, 0], ["C", "2i", 0.1068, 0.6745, 0.9083], ["C", "2i", 0.1766, 0.281, 0.4807], ["C", "2i", 0.1749, 0.7413, 0.7811], ["C", "2i", 0.3367, 0.3467, 0.5949], ["C", "2i", 0.3634, 0.5277, 0.1903], ["C", "2i", 0.3807, 0.5255, 0.678], ["C", "2i", 0.4035, 0.7065, 0.2729], ["C", "2i", 0.4328, 0.2159, 0.1191], ["C", "2i", 0.4472, 0.2318, 0.622], ["C", "2i", 0.4717, 0.4089, 0.212], ["O", "2i", 0.0538, 0.2527, 0.849], ["O", "2i", 0.1887, 0.9684, 0.6882]], "relaxed_in": "r²SCAN+rVV10", "starting_structure": "a measured one from the Crystallography Open Database"}, "ground_state": {"method": "r²SCAN+rVV10", "program": "dft", "energy_above_hull_meV_per_atom": 278, "magnetic_order": "none"}, "notes_on_the_results": {"notes": ["Holes, whose edge lies at the zone-boundary point k = (0, 0, 0.5): 21.2 mₑ at 12° from the normal to the ab plane, 44.5 at 2° from b and 130 at 8° from the normal to the bc plane, with a harmonic mean of 38.9. Their density-of-states mass, with all bands and valleys, is 17.9 mₑ. At the edge's own wavevector, the next band lies 0.52 eV lower. Among the states within 0.1 eV of the edge, that vertical distance falls to about 0.46 eV.", "HSE06 puts the conduction bottom near k = (0.2, −0.1, 0.11), so the electrons' masses may differ from these.", "HSE06 puts the valence top at zone-boundary point k = (0, 0.5, −0.5), so the holes' masses may differ from these.", "The gap of these bands, 1.69 eV, is well under HSE06's with spin–orbit coupling, 2.91, so their edges may be other states than the real ones, or have other shapes.", "The remaining notes are on the crystal's structure and ground state.", "Its volume ends 7% smaller and its cell's c ends 7% shorter than in the measured structure from which it began. The calculation leaves out thermal and zero-point expansion.", "In our tests on crystals of molecules, so narrow a gap in r²SCAN+rVV10 was typically 40 to 50% narrower than HSE06's."], "on_the_method": {"known_error": "We have no test on crystals of molecules or on bands as narrow as its electrons' and holes', whose masses depend strongly on the functional, and whose real carriers often hop as small polarons."}}, "run_times": {"this_property": ["r²SCAN+rVV10 single point with band energies, 5 runs (55 atoms, 3×3×3 k-mesh): from 14 s (bands at 2 k-points) to 83 s (bands at 320 k-points) on 16 vCPUs, summing to 3.6 min.", "BoltzTraP2, band interpolation and Boltzmann transport (55 atoms, 4 bands, 325 irreducible k-points): 3 s on 4 vCPUs (AMD EPYC).", "Together these used 58 vCPU-minutes."]}}